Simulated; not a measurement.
{"formula": "SrInGe", "space_group": "P6_3/mmc", "property": "orbital make-up of the electronic states", "method": {"name": "r²SCAN, with Löwdin's projections of the states", "program": "our DFT code", "known_error": "In our tests on 61 crystals, our DFT code and VASP agreed within 0.05 eV on a centre and 1 point on a share nine times in ten, but another choice of orbitals often changes a share by 10 to 60% of itself, and typically moves a centre by 0.1 eV, or by 0.3 for an early metal's d and 0.7 for a metal's p."}, "notes": ["Our DFT code projects the states on free atoms' orbitals, made orthogonal by Löwdin's method, and our own script averages over energy, so counts and shares are approximate.", "A shell's centre is the mean energy of the middle 80% of its filled states, over all its element's atoms, and its marks are the means around their 10% and 90% points. Its count includes its share of the bonds, so a formally empty shell has one too.", "Energies are from the Fermi level, and states are counted down to −17 eV. A shell may have gaps between its marks, so its centre is a mean and needn't be a level. Weight in a distant band can pull a mark far out, and the centre too.", "Densities of states are of both spins, and are converged to about 5%, except beside narrow peaks and in dips. Those at the Fermi level are averaged over about 0.1 eV, so beside a steep edge they take in its tail.", "The rest of the states lies in shells that aren't named, such as most elements' outer s, or in no orbital, as between the atoms. Most metals' empty p shells aren't projected on, so their neighbours' counts and shares take in part of that weight.", "The empty d shell of Sr is projected on for the shares, and not for the counts.", "The d shell of Sr is wide enough to take in part of the neighbours' states, so its weight at the Fermi level can be too high.", "These states are calculated without spin–orbit coupling, which would split In 5p."], "caution": "The crystal's structure or ground state is in some doubt; see the notes after the results.", "values": {"filled_shells": {"In 5s": {"electrons_per_atom": 1.2, "centre_eV": -6.14, "lower_mark_eV": -9.6, "upper_mark_eV": -3.1}, "In 5p": {"electrons_per_atom": 2.3, "centre_eV": -3.09, "lower_mark_eV": -8.7, "upper_mark_eV": -1.0}, "Ge 4s": {"electrons_per_atom": 1.4, "centre_eV": -8.67, "lower_mark_eV": -9.9, "upper_mark_eV": -4.3}, "Ge 4p": {"electrons_per_atom": 3.4, "centre_eV": -2.6, "lower_mark_eV": -5.8, "upper_mark_eV": -1.1}}, "states_at_the_fermi_level_per_eV_per_atom": 0.26, "mean_states_per_eV_per_atom_in_ranges_from_the_fermi_level": {"−1.5 to 0 eV": 0.27, "−0.3 to 0 eV": 0.18, "0 to 0.3 eV": 0.27, "0 to 1.5 eV": 0.4}, "shares_at_the_fermi_level_percent": {"Sr 4d": 40, "In 5p": 27, "Ge 4p": 19, "In 5s": 8, "Ge 4s": 2, "the rest": 4}, "states_at_the_fermi_level_per_eV_per_atom_of_its_element": {"Sr 4d": 0.31, "In 5s": 0.06, "In 5p": 0.21, "Ge 4s": 0.013, "Ge 4p": 0.15}}, "structure": {"cell": {"a": 4.538, "c": 18.973}, "sites": [["Sr", "2a", 0, 0, 0], ["Sr", "2b", 0, 0, 0.25], ["In", "4f", "1/3", "2/3", 0.1461], ["Ge", "4f", "1/3", "2/3", 0.6054]], "relaxed_in": "r²SCAN", "starting_structure": "a calculated one from the Alexandria database"}, "ground_state": {"method": "r²SCAN", "program": "our DFT code", "energy_above_hull_meV_per_atom": 15, "magnetic_order": "none"}, "notes_on_the_results": {"notes": ["Within 1.5 eV of the Fermi level the density of states, per eV and atom and averaged over about 0.1 eV, is highest (0.58) at the lower end of that range. Within 1.5 eV of the Fermi level it is lowest (0.16) at −0.20 eV.", "The remaining notes are on the crystal's structure and ground state.", "Learned potentials relaxed some other structures of this formula and put them higher, and DFT didn't calculate them, so one may still be lower."]}, "run_times": {"this_property": ["Our DFT code, r²SCAN single point with density of states, 2 runs (12 atoms, 243 k-points, 1,156-point k-mesh for the density of states): 17 to 21 s each on 16 vCPUs (AMD EPYC).", "Of these, the runs added for the analysis of the shells (methods run: r²SCAN) used 4.5 vCPU-minutes.", "Of these, the runs added for the analysis of the Fermi level (methods run: r²SCAN) used 5.6 vCPU-minutes.", "A calculation may also rest on runs that weren't added for it."]}}